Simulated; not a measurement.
{"formula": "Zr2SnC", "space_group": "P6_3/mmc", "property": "plasma frequency and Fermi velocity", "method": {"name": "r²SCAN", "program": "The DFT code and BoltzTraP2 26.3.1", "known_error": "In our tests on 28 metals, its plasma frequencies missed the measured ones by 13% in the median and were mostly too high, most of all in the magnets Fe and FeSn, at 1.7 and 2.6 times the measured."}, "notes": ["BoltzTraP2 interpolated the bands from 1897 irreducible k-points. The sums over the Fermi surface are at 300 K, without spin–orbit coupling. The plasma frequency is Drude's, unscreened. All electrons are taken to have one mean free path λ, which isn't calculated. Correlations that make electrons heavier are left out."], "caution": "Some of these results are doubtful; see the notes after them.", "structure": {"cell": {"a": 3.375, "c": 14.659}, "sites": [["Zr", "4f", "1/3", "2/3", 0.5851], ["Sn", "2c", "1/3", "2/3", 0.25], ["C", "2a", 0, 0, 0]], "relaxed_in": "r²SCAN", "starting_structure": "a calculated one from the Materials Project"}, "values": {"plasma_frequency_eV": 4.81, "rms_fermi_velocity_1e5_m_per_s": 6.47, "resistivity_times_mean_free_path_1e-16_ohm_m2": 15.0, "lowest_plasma_frequency_eV": 3.33, "highest_plasma_frequency_eV": 5.4, "resistivity_times_mean_free_path_along_best_axis_1e-16_ohm_m2": 12.4, "resistivity_times_mean_free_path_along_worst_axis_1e-16_ohm_m2": 26.6}, "ground_state": {"method": "r²SCAN", "program": "dft", "energy_above_hull_meV_per_atom": 0, "magnetic_order": "none"}, "notes_on_the_results": {"notes": ["The plasma frequency is 5.40 eV in the ab plane and 3.33 along c, with a root mean square of 4.81.", "The resistivity times λ is 12.4 × 10⁻¹⁶ Ω m² in the ab plane and 26.6 along c, with a harmonic mean of 15.0.", "These figures aren't quite converged: between the two densest k-meshes that were used, the lowest, the middle and the highest plasma frequency differ by 0.23, 0.00 and 0.00 eV, and their root mean square by 1%.", "A check of the slopes at some points suggests that the interpolation makes the plasma frequency about 4% too low."]}, "run_times": {"this_property": ["r²SCAN single point with band energies, 2 runs (8 atoms, 432 k-points): 8 s (bands at 72 k-points) and 9 s (bands at 120 k-points) on 4 vCPUs (AMD EPYC).", "r²SCAN single point with band energies, 7 runs (8 atoms, 432 k-points): from 5 s (bands at 300 k-points) to 25 s (bands at 1,897 k-points) on 16 vCPUs (AMD EPYC), summing to 67 s.", "BoltzTraP2, band interpolation and Boltzmann transport, 5 runs (8 atoms, 7 bands): from 9 s (300 irreducible k-points) to 34 s (1,897 irreducible k-points) on 4 vCPUs, summing to 78 s.", "Together these used 24 vCPU-minutes."]}}